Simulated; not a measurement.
{"material": "amorphous Ga₂O₃ on SiGe₃", "family": "amorphous insulators on silicon, germanium and other cubic channels", "design": {"channel": "SiGe3", "host": "Ga", "guest": null, "share": 0.3, "nitrogen": 0}, "what": "one periodic stack of amorphous Ga₂O₃ and SiGe₃(001), with two interfaces", "formula": "Ga58Ge64O103Si24", "method": "A stack is periodic, with two abrupt interfaces on SiGe₃(001), and has no native oxide, interlayer, hydrogen or fixed charge. The insulator has just enough extra anions to take the electrons of the faces' cut bonds. The channel is an unstrained, ordered cell of eight atoms, and not a random alloy. The insulator was melted and quenched between the faces by the learned potential PET-MAD, with every mass set to 25 u, under restraints that keep the channel whole, its back bonds free of anions, the anions apart and the film unpolarised. Then r²SCAN relaxed it for up to about eight steps at one k-point, with the channel's inner planes held, and lined up the two sides by the potentials at their atoms. The insulator's edges are medians over 6 cells of the glass alone, which PET-MAD quenched and r²SCAN relaxed. They are from PBE0 with 1/ε∞ of exact exchange, in one snapshot of PET-MAD's zero-point and 300 K vibrations. The channel's edges are HSE06's at r²SCAN's lattice, with the valence edge raised as spin–orbit coupling raises r²SCAN's. The code is our DFT code, but for the channel's lattice and spin–orbit shift and the glass's ε∞, which are VASP's.", "check_against_measurements": {"summary": "This method failed its check, against internal photoemission from one group on 12 channels and photoemission from seven groups on silicon. Between channels, a change in the insulator's conduction edge over the channel's valence edge was 0.68 eV off (root mean square), where 0.5 was allowed and predicting no change gives 0.70. A change of insulator was 0.69 eV off for electrons, against 0.64, and 0.87 for holes, against 0.92. Without silica, both were about twice as far off as predicting no change. Against internal photoemission, the conduction edges of insulators other than silica lay 0.5 eV too low on silicon, on average, and 0.5 eV too high on germanium. Barriers for holes were 0.7 eV too high on average, and Al₂O₃'s and HfO₂'s on silicon 0.9 to 2.3 eV too high. Nine of the alloy channels weren't compared, SiGe among them. The channel's gap, which the barrier for electrons subtracts, is unchecked, as are the density, the permittivity and the bonds.", "properties": {}}, "caveats": ["The potential feels no long-range field, and it sets where the ions near the interface end up, and so the interface's dipole. Melting eight pairs again in r²SCAN moved their mean barriers by up to 0.7 eV, and the standard errors leave that out.", "A stack has a gap if r²SCAN gives it over 0.3 eV at its one k-point. The others are averaged in, and the mean is unsound if they are the majority.", "By our own rule, a cell is partly crystallised if its cations' strongest Bragg peak is over half a perfect crystal's. Glassy ones have 0.15 to 0.4 of it, and some lie between.", "The hybrid's gaps of these glasses can miss those of real films by about 2 eV either way. Silica's is 9.9 eV against a measured 8.9 (Afanas'ev and Stesmans, 2000)."], "this_stack": {"electron_barrier_ev": -0.335, "hole_barrier_ev": 4.204, "r2scan_gap_at_one_k_point_ev": 0.298}, "mean_of_all_stacks": {"electron_barrier_ev": -0.103, "hole_barrier_ev": 3.971, "percent_with_a_gap": 50.0}, "partly_crystallised": false, "strongest_bragg_peak_of_the_cations": 0.157, "mean_atom_of_the_channel_faces": {"bonds_to_insulator_anions": 2.0, "bonds_to_insulator_cations": 0.0, "bonds_along_the_face": 0.0, "share_with_under_four_bonds": 0.0}, "largest_force_left_ev_angstrom": 0.1, "quench_ps": 15.0, "structure_from_learned_potential": {"lattice_angstrom": [[11.229, 0.0, 0.0], [0.0, 11.229, 0.0], [0.0, 0.0, 32.307]], "sites_fractional": [["Ge", 0.9751, 0.988, 0.4388], ["Ge", 0.289, 0.2815, 0.4426], ["Ge", 0.989, 0.4738, 0.4355], ["Ge", 0.2886, 0.7934, 0.4364], ["Ge", 0.5078, 0.9832, 0.4244], ["Ge", 0.7609, 0.2753, 0.4316], ["Ge", 0.5087, 0.4862, 0.4291], ["Ge", 0.7724, 0.7619, 0.4379], ["Ge", 0.3748, 0.1289, 0.3932], ["Ge", 0.3756, 0.6284, 0.3939], ["Ge", 0.8684, 0.1215, 0.3925], ["Ge", 0.8798, 0.6201, 0.3932], ["Si", 0.1383, 0.3734, 0.3946], ["Si", 0.133, 0.8908, 0.3946], ["Si", 0.6324, 0.3779, 0.3834], ["Si", 0.6371, 0.8604, 0.3868], ["Si", 0.2507, 0.0059, 0.349], ["Si", 0.2503, 0.5018, 0.3501], ["Si", 0.7494, 0.9979, 0.3474], ["Si", 0.7564, 0.5054, 0.3466], ["Ge", 0.0053, 0.2494, 0.3509], ["Ge", 0.0073, 0.7546, 0.3514], ["Ge", 0.5006, 0.249, 0.3472], ["Ge", 0.501, 0.7449, 0.3472], ["Ge", 0.1264, 0.1236, 0.3041], ["Ge", 0.3736, 0.3764, 0.3041], ["Ge", 0.1264, 0.6236, 0.3041], ["Ge", 0.3736, 0.8764, 0.3041], ["Ge", 0.6264, 0.1236, 0.3041], ["Ge", 0.8736, 0.3764, 0.3041], ["Ge", 0.6264, 0.6236, 0.3041], ["Ge", 0.8736, 0.8764, 0.3041], ["Ge", 0.0014, 0.9986, 0.2597], ["Ge", 0.2486, 0.2514, 0.2597], ["Ge", 0.0014, 0.4986, 0.2597], ["Ge", 0.2486, 0.7514, 0.2597], ["Ge", 0.5014, 0.9986, 0.2597], ["Ge", 0.7486, 0.2514, 0.2597], ["Ge", 0.5014, 0.4986, 0.2597], ["Ge", 0.7486, 0.7514, 0.2597], ["Ge", 0.3736, 0.1236, 0.2163], ["Ge", 0.3736, 0.6236, 0.2163], ["Ge", 0.8736, 0.1236, 0.2163], ["Ge", 0.8736, 0.6236, 0.2163], ["Si", 0.1264, 0.3764, 0.2163], ["Si", 0.1264, 0.8764, 0.2163], ["Si", 0.6264, 0.3764, 0.2163], ["Si", 0.6264, 0.8764, 0.2163], ["Si", 0.2486, 0.9986, 0.1738], ["Si", 0.2486, 0.4986, 0.1738], ["Si", 0.7486, 0.9986, 0.1738], ["Si", 0.7486, 0.4986, 0.1738], ["Ge", 0.0014, 0.2514, 0.1738], ["Ge", 0.0014, 0.7514, 0.1738], ["Ge", 0.5014, 0.2514, 0.1738], ["Ge", 0.5014, 0.7514, 0.1738], ["Ge", 0.1264, 0.1236, 0.1303], ["Ge", 0.3736, 0.3764, 0.1303], ["Ge", 0.1264, 0.6236, 0.1303], ["Ge", 0.3736, 0.8764, 0.1303], ["Ge", 0.6264, 0.1236, 0.1303], ["Ge", 0.8736, 0.3764, 0.1303], ["Ge", 0.6264, 0.6236, 0.1303], ["Ge", 0.8736, 0.8764, 0.1303], ["Ge", 0.0057, 0.9999, 0.0849], ["Ge", 0.2436, 0.2534, 0.086], ["Ge", 0.002, 0.5032, 0.084], ["Ge", 0.2466, 0.7517, 0.0829], ["Ge", 0.5032, 0.999, 0.0876], ["Ge", 0.7485, 0.251, 0.086], ["Ge", 0.4993, 0.5036, 0.0841], ["Ge", 0.7514, 0.7471, 0.0853], ["Ge", 0.372, 0.1215, 0.0472], ["Ge", 0.3698, 0.6233, 0.038], ["Ge", 0.8786, 0.1286, 0.0434], ["Ge", 0.8785, 0.629, 0.0384], ["Si", 0.1294, 0.3827, 0.0407], ["Si", 0.1315, 0.8861, 0.0381], ["Si", 0.6334, 0.3826, 0.043], ["Si", 0.6275, 0.8768, 0.0454], ["Si", 0.2826, 0.9888, 0.9985], ["Si", 0.2719, 0.4747, 0.9952], ["Si", 0.7691, 0.9837, 0.0067], ["Si", 0.7682, 0.4857, 0.9986], ["Ge", 0.9793, 0.2781, 0.9993], ["Ge", 0.985, 0.7826, 0.9936], ["Ge", 0.4848, 0.2647, 0.0069], ["Ge", 0.4866, 0.775, 0.9993], ["O", 0.1102, 0.9658, 0.7708], ["Ga", 0.6519, 0.6542, 0.9236], ["O", 0.0141, 0.7609, 0.6314], ["O", 0.4679, 0.5801, 0.7885], ["O", 0.6932, 0.2669, 0.484], ["O", 0.5976, 0.1205, 0.7502], ["Ga", 0.6342, 0.254, 0.7929], ["O", 0.4032, 0.1815, 0.5794], ["Ga", 0.8018, 0.2852, 0.6367], ["O", 0.9546, 0.6648, 0.55], ["O", 0.4648, 0.7439, 0.6382], ["Ga", 0.715, 0.8444, 0.6948], ["Ga", 0.7322, 0.9897, 0.7878], ["Ga", 0.8319, 0.6906, 0.7714], ["O", 0.4951, 0.3192, 0.8133], ["Ga", 0.7586, 0.1522, 0.7202], ["Ga", 0.1308, 0.7347, 0.6715], ["Ga", 0.3397, 0.7922, 0.6061], ["Ga", 0.3582, 0.3395, 0.7825], ["Ga", 0.0319, 0.2379, 0.6901], ["O", 0.7819, 0.9697, 0.7316], ["O", 0.971, 0.2566, 0.6371], ["Ga", 0.0829, 0.3266, 0.5995], ["O", 0.2462, 0.736, 0.7978], ["O", 0.0379, 0.4722, 0.5787], ["O", 0.6305, 0.5213, 0.6259], ["O", 0.3408, 0.9778, 0.7128], ["Ga", 0.1022, 0.7575, 0.8938], ["O", 0.9916, 0.0226, 0.5953], ["Ga", 0.4147, 0.3339, 0.8702], ["Ga", 0.5619, 0.6474, 0.7472], ["O", 0.6062, 0.9977, 0.896], ["Ga", 0.0384, 0.9869, 0.8304], ["Ga", 0.741, 0.9328, 0.9236], ["O", 0.2681, 0.2633, 0.4958], ["O", 0.7071, 0.0381, 0.9656], ["O", 0.7038, 0.2865, 0.5933], ["Ga", 0.6129, 0.6813, 0.6227], ["O", 0.7635, 0.2161, 0.9013], ["O", 0.7048, 0.5399, 0.9588], ["O", 0.571, 0.9234, 0.6905], ["O", 0.7177, 0.1566, 0.6659], ["O", 0.0159, 0.2421, 0.9483], ["O", 0.0834, 0.3818, 0.8737], ["O", 0.4132, 0.9523, 0.8282], ["O", 0.8585, 0.8845, 0.985], ["Ga", 0.7264, 0.5292, 0.6832], ["O", 0.752, 0.2882, 0.752], ["Ga", 0.8216, 0.4208, 0.7752], ["O", 0.4539, 0.3614, 0.6389], ["O", 0.1702, 0.0796, 0.8431], ["Ga", 0.1471, 0.077, 0.582], ["O", 0.7295, 0.7304, 0.488], ["O", 0.4939, 0.1842, 0.9581], ["O", 0.5624, 0.9753, 0.6089], ["O", 0.4533, 0.143, 0.6696], ["Ga", 0.9728, 0.9695, 0.5373], ["O", 0.4155, 0.3019, 0.7298], ["O", 0.9518, 0.7993, 0.7568], ["O", 0.808, 0.5519, 0.7421], ["O", 0.6934, 0.1197, 0.8223], ["O", 0.9007, 0.8518, 0.4471], ["O", 0.2123, 0.3301, 0.6385], ["Ga", 0.1816, 0.1171, 0.7604], ["O", 0.8488, 0.8786, 0.5535], ["O", 0.6212, 0.5636, 0.8763], ["O", 0.3382, 0.1332, 0.7758], ["O", 0.2184, 0.721, 0.5749], ["Ga", 0.0717, 0.6408, 0.5923], ["O", 0.2856, 0.2776, 0.8326], ["Ga", 0.3375, 0.1768, 0.9324], ["Ga", 0.4395, 0.1244, 0.7275], ["O", 0.3618, 0.4981, 0.868], ["Ga", 0.1014, 0.4043, 0.7659], ["Ga", 0.3233, 0.8128, 0.8417], ["O", 0.0214, 0.7581, 0.9423], ["O", 0.9286, 0.1395, 0.7192], ["O", 0.8733, 0.3727, 0.4495], ["O", 0.7541, 0.7745, 0.9053], ["O", 0.3755, 0.3741, 0.9917], ["O", 0.1633, 0.6941, 0.7258], ["Ga", 0.6586, 0.4228, 0.5096], ["Ga", 0.9346, 0.3006, 0.9044], ["O", 0.7817, 0.5037, 0.5338], ["O", 0.1269, 0.2224, 0.5614], ["O", 0.8538, 0.9701, 0.883], ["O", 0.6386, 0.044, 0.4478], ["Ga", 0.3403, 0.1011, 0.8346], ["O", 0.6974, 0.8677, 0.8244], ["O", 0.9011, 0.0173, 0.7992], ["O", 0.0385, 0.5058, 0.4852], ["Ga", 0.7112, 0.9197, 0.585], ["O", 0.6005, 0.5237, 0.4702], ["Ga", 0.1969, 0.4604, 0.6735], ["Ga", 0.4822, 0.5905, 0.8458], ["Ga", 0.4815, 0.0339, 0.5611], ["O", 0.0462, 0.9331, 0.6861], ["O", 0.7242, 0.3843, 0.8196], ["O", 0.1474, 0.5888, 0.6439], ["Ga", 0.8002, 0.7188, 0.5384], ["O", 0.7878, 0.9155, 0.6426], ["Ga", 0.309, 0.6197, 0.753], ["Ga", 0.1197, 0.2458, 0.8424], ["O", 0.1415, 0.9572, 0.5406], ["O", 0.2449, 0.0721, 0.9599], ["O", 0.7148, 0.6943, 0.6694], ["O", 0.8637, 0.3837, 0.9859], ["O", 0.6756, 0.754, 0.5773], ["Ga", 0.1138, 0.7898, 0.7695], ["O", 0.3264, 0.5195, 0.7011], ["O", 0.652, 0.024, 0.5434], ["O", 0.2387, 0.8355, 0.8873], ["Ga", 0.9562, 0.9766, 0.7386], ["O", 0.4226, 0.1468, 0.8824], ["Ga", 0.458, 0.422, 0.6924], ["Ga", 0.4216, 0.8437, 0.6899], ["Ga", 0.9707, 0.5236, 0.8522], ["Ga", 0.8202, 0.1168, 0.8592], ["O", 0.4184, 0.3716, 0.4506], ["Ga", 0.951, 0.9131, 0.6354], ["O", 0.3756, 0.8954, 0.5617], ["O", 0.231, 0.7505, 0.4844], ["O", 0.2164, 0.5261, 0.9532], ["O", 0.8607, 0.4446, 0.8881], ["O", 0.86, 0.6585, 0.8282], ["O", 0.5682, 0.328, 0.8943], ["O", 0.1011, 0.6007, 0.8757], ["O", 0.378, 0.8872, 0.9864], ["Ga", 0.5546, 0.9002, 0.8538], ["Ga", 0.2122, 0.4716, 0.8986], ["O", 0.4068, 0.8902, 0.4539], ["Ga", 0.6342, 0.1154, 0.4977], ["O", 0.261, 0.8365, 0.6564], ["O", 0.1672, 0.1471, 0.7048], ["O", 0.688, 0.7551, 0.7495], ["O", 0.2942, 0.3212, 0.9129], ["O", 0.0809, 0.3904, 0.7094], ["Ga", 0.5876, 0.0599, 0.6552], ["Ga", 0.598, 0.1669, 0.9109], ["O", 0.2479, 0.4698, 0.7772], ["Ga", 0.9451, 0.5053, 0.5308], ["O", 0.4722, 0.121, 0.5086], ["O", 0.5448, 0.747, 0.9501], ["O", 0.968, 0.051, 0.4887], ["O", 0.4739, 0.7524, 0.8561], ["Ga", 0.2088, 0.0004, 0.6772], ["Ga", 0.3483, 0.2221, 0.6319], ["Ga", 0.2436, 0.8334, 0.5311], ["O", 0.0132, 0.8332, 0.8487], ["O", 0.582, 0.5137, 0.7128], ["O", 0.0985, 0.2454, 0.7834], ["O", 0.5235, 0.3797, 0.5433], ["Ga", 0.6992, 0.4126, 0.8752], ["O", 0.426, 0.7287, 0.73], ["O", 0.2422, 0.0775, 0.6281], ["Ga", 0.8406, 0.8096, 0.8558], ["Ga", 0.5768, 0.3844, 0.5997], ["Ga", 0.4044, 0.2628, 0.5274], ["O", 0.9648, 0.1932, 0.8594], ["O", 0.8163, 0.402, 0.6747], ["O", 0.9737, 0.4575, 0.797]]}, "structure_after_r2scan": {"lattice_angstrom": [[11.229, 0.0, 0.0], [0.0, 11.229, 0.0], [0.0, 0.0, 32.307]], "sites_fractional": [["Ge", 0.9654, 0.9826, 0.4391], ["Ge", 0.2808, 0.2781, 0.4401], ["Ge", 0.9809, 0.4698, 0.4343], ["Ge", 0.2819, 0.7909, 0.4349], ["Ge", 0.5003, 0.9796, 0.424], ["Ge", 0.7532, 0.2735, 0.4317], ["Ge", 0.498, 0.4833, 0.4289], ["Ge", 0.765, 0.7598, 0.4366], ["Ge", 0.3709, 0.1264, 0.3928], ["Ge", 0.3704, 0.6272, 0.3936], ["Ge", 0.8619, 0.1193, 0.3932], ["Ge", 0.8732, 0.6176, 0.393], ["Si", 0.1321, 0.373, 0.394], ["Si", 0.1284, 0.8911, 0.3948], ["Si", 0.6266, 0.3785, 0.3843], ["Si", 0.6319, 0.8608, 0.3867], ["Si", 0.2482, 0.0036, 0.3484], ["Si", 0.2476, 0.4999, 0.3493], ["Si", 0.7461, 0.996, 0.347], ["Si", 0.7529, 0.5021, 0.3461], ["Ge", 0.0013, 0.2468, 0.3506], ["Ge", 0.0041, 0.753, 0.3513], ["Ge", 0.4984, 0.2475, 0.347], ["Ge", 0.4991, 0.743, 0.3468], ["Ge", 0.1264, 0.1236, 0.3041], ["Ge", 0.3736, 0.3764, 0.3041], ["Ge", 0.1264, 0.6236, 0.3041], ["Ge", 0.3736, 0.8764, 0.3041], ["Ge", 0.6264, 0.1236, 0.3041], ["Ge", 0.8736, 0.3764, 0.3041], ["Ge", 0.6264, 0.6236, 0.3041], ["Ge", 0.8736, 0.8764, 0.3041], ["Ge", 0.0014, 0.9986, 0.2597], ["Ge", 0.2486, 0.2514, 0.2597], ["Ge", 0.0014, 0.4986, 0.2597], ["Ge", 0.2486, 0.7514, 0.2597], ["Ge", 0.5014, 0.9986, 0.2597], ["Ge", 0.7486, 0.2514, 0.2597], ["Ge", 0.5014, 0.4986, 0.2597], ["Ge", 0.7486, 0.7514, 0.2597], ["Ge", 0.3736, 0.1236, 0.2163], ["Ge", 0.3736, 0.6236, 0.2163], ["Ge", 0.8736, 0.1236, 0.2163], ["Ge", 0.8736, 0.6236, 0.2163], ["Si", 0.1264, 0.3764, 0.2163], ["Si", 0.1264, 0.8764, 0.2163], ["Si", 0.6264, 0.3764, 0.2163], ["Si", 0.6264, 0.8764, 0.2163], ["Si", 0.2486, 0.9986, 0.1738], ["Si", 0.2486, 0.4986, 0.1738], ["Si", 0.7486, 0.9986, 0.1738], ["Si", 0.7486, 0.4986, 0.1738], ["Ge", 0.0014, 0.2514, 0.1738], ["Ge", 0.0014, 0.7514, 0.1738], ["Ge", 0.5014, 0.2514, 0.1738], ["Ge", 0.5014, 0.7514, 0.1738], ["Ge", 0.1264, 0.1236, 0.1303], ["Ge", 0.3736, 0.3764, 0.1303], ["Ge", 0.1264, 0.6236, 0.1303], ["Ge", 0.3736, 0.8764, 0.1303], ["Ge", 0.6264, 0.1236, 0.1303], ["Ge", 0.8736, 0.3764, 0.1303], ["Ge", 0.6264, 0.6236, 0.1303], ["Ge", 0.8736, 0.8764, 0.1303], ["Ge", 0.0023, 0.0015, 0.0849], ["Ge", 0.2416, 0.2543, 0.0862], ["Ge", 0.9996, 0.503, 0.0839], ["Ge", 0.2449, 0.7514, 0.0834], ["Ge", 0.5014, 1.0, 0.0882], ["Ge", 0.7466, 0.2514, 0.0861], ["Ge", 0.4972, 0.5035, 0.0842], ["Ge", 0.7497, 0.7469, 0.0856], ["Ge", 0.3677, 0.12, 0.0473], ["Ge", 0.3654, 0.6215, 0.0376], ["Ge", 0.8715, 0.1259, 0.0422], ["Ge", 0.8716, 0.6248, 0.0378], ["Si", 0.1239, 0.3799, 0.0398], ["Si", 0.1254, 0.883, 0.0388], ["Si", 0.6278, 0.3795, 0.0425], ["Si", 0.6228, 0.8747, 0.0461], ["Si", 0.275, 0.9858, 0.0003], ["Si", 0.2658, 0.4721, 0.995], ["Si", 0.762, 0.9779, 0.0063], ["Si", 0.7609, 0.4803, 0.9979], ["Ge", 0.9732, 0.2747, 0.9987], ["Ge", 0.9779, 0.7786, 0.995], ["Ge", 0.4775, 0.2636, 0.0067], ["Ge", 0.4805, 0.7756, 0.0005], ["O", 0.0883, 0.951, 0.7696], ["Ga", 0.6358, 0.6467, 0.9249], ["O", 0.9953, 0.7461, 0.6305], ["O", 0.4468, 0.572, 0.7884], ["O", 0.6836, 0.2629, 0.4848], ["O", 0.5744, 0.1137, 0.7484], ["Ga", 0.6128, 0.2433, 0.7915], ["O", 0.3844, 0.1705, 0.5776], ["Ga", 0.7809, 0.2702, 0.6355], ["O", 0.939, 0.6542, 0.5494], ["O", 0.4439, 0.7322, 0.637], ["Ga", 0.6927, 0.8302, 0.6942], ["Ga", 0.7146, 0.9773, 0.7882], ["Ga", 0.8108, 0.6775, 0.77], ["O", 0.4718, 0.304, 0.8114], ["Ga", 0.7357, 0.1403, 0.7192], ["Ga", 0.1125, 0.7182, 0.6699], ["Ga", 0.3204, 0.7824, 0.6045], ["Ga", 0.3339, 0.3205, 0.7812], ["Ga", 0.0101, 0.2238, 0.6887], ["O", 0.759, 0.958, 0.7317], ["O", 0.95, 0.2442, 0.6358], ["Ga", 0.0629, 0.3116, 0.5975], ["O", 0.2248, 0.7239, 0.7957], ["O", 0.0191, 0.4574, 0.5771], ["O", 0.6078, 0.5065, 0.6258], ["O", 0.3186, 0.9638, 0.712], ["Ga", 0.0807, 0.7483, 0.8939], ["O", 0.9696, 0.0081, 0.5951], ["Ga", 0.3963, 0.3219, 0.8689], ["Ga", 0.5406, 0.634, 0.7463], ["O", 0.5878, 0.9883, 0.895], ["Ga", 0.0187, 0.9672, 0.8293], ["Ga", 0.7233, 0.9227, 0.9228], ["O", 0.2542, 0.2572, 0.4935], ["O", 0.6945, 0.0257, 0.965], ["O", 0.6845, 0.2749, 0.5919], ["Ga", 0.5907, 0.6663, 0.6218], ["O", 0.7462, 0.195, 0.903], ["O", 0.6942, 0.5302, 0.9575], ["O", 0.5487, 0.9095, 0.6899], ["O", 0.6953, 0.1423, 0.6648], ["O", 0.0021, 0.2346, 0.9468], ["O", 0.0731, 0.3771, 0.8705], ["O", 0.3909, 0.9444, 0.8273], ["O", 0.853, 0.8804, 0.9853], ["Ga", 0.7046, 0.5147, 0.6829], ["O", 0.7358, 0.2739, 0.7521], ["Ga", 0.8009, 0.4102, 0.7742], ["O", 0.4334, 0.346, 0.6382], ["O", 0.1437, 0.0682, 0.8413], ["Ga", 0.1251, 0.0597, 0.5808], ["O", 0.7184, 0.731, 0.4869], ["O", 0.4817, 0.1798, 0.9573], ["O", 0.5407, 0.9612, 0.6075], ["O", 0.431, 0.1268, 0.6681], ["Ga", 0.9481, 0.9542, 0.5368], ["O", 0.3901, 0.2872, 0.728], ["O", 0.9302, 0.7863, 0.7546], ["O", 0.7902, 0.5391, 0.7398], ["O", 0.6758, 0.1108, 0.8208], ["O", 0.8995, 0.841, 0.4452], ["O", 0.1917, 0.3146, 0.6371], ["Ga", 0.1576, 0.1042, 0.76], ["O", 0.8292, 0.8599, 0.5555], ["O", 0.599, 0.5599, 0.8766], ["O", 0.3147, 0.1212, 0.7747], ["O", 0.2008, 0.708, 0.5738], ["Ga", 0.054, 0.6271, 0.5909], ["O", 0.2635, 0.2627, 0.8321], ["Ga", 0.3235, 0.1706, 0.9336], ["Ga", 0.4166, 0.1111, 0.7262], ["O", 0.3434, 0.4864, 0.8663], ["Ga", 0.0797, 0.3916, 0.7647], ["Ga", 0.2995, 0.8047, 0.8393], ["O", 0.0073, 0.7491, 0.9431], ["O", 0.9062, 0.1259, 0.7177], ["O", 0.8663, 0.3687, 0.4505], ["O", 0.738, 0.7643, 0.9049], ["O", 0.3695, 0.3714, 0.9895], ["O", 0.1421, 0.6788, 0.7243], ["Ga", 0.6423, 0.4169, 0.5091], ["Ga", 0.8972, 0.2833, 0.9082], ["O", 0.7662, 0.5021, 0.5329], ["O", 0.1075, 0.2054, 0.5603], ["O", 0.8339, 0.9579, 0.8808], ["O", 0.6308, 0.0391, 0.4483], ["Ga", 0.3158, 0.0912, 0.8349], ["O", 0.6719, 0.8567, 0.8236], ["O", 0.8819, 0.0056, 0.7988], ["O", 0.0285, 0.5042, 0.4845], ["Ga", 0.6881, 0.9031, 0.5832], ["O", 0.5851, 0.5214, 0.4716], ["Ga", 0.177, 0.4445, 0.6721], ["Ga", 0.4601, 0.5835, 0.8457], ["Ga", 0.4635, 0.0234, 0.5587], ["O", 0.0238, 0.9202, 0.6851], ["O", 0.6965, 0.3817, 0.817], ["O", 0.1291, 0.5731, 0.6423], ["Ga", 0.7791, 0.6991, 0.5375], ["O", 0.7658, 0.8986, 0.6431], ["Ga", 0.2888, 0.6053, 0.7521], ["Ga", 0.0947, 0.2351, 0.8422], ["O", 0.1172, 0.9389, 0.5403], ["O", 0.2326, 0.0667, 0.9612], ["O", 0.6911, 0.6793, 0.6688], ["O", 0.8565, 0.3795, 0.9828], ["O", 0.6523, 0.7372, 0.576], ["Ga", 0.0924, 0.7761, 0.7671], ["O", 0.3057, 0.5051, 0.6998], ["O", 0.6353, 0.013, 0.5428], ["O", 0.2101, 0.8352, 0.883], ["Ga", 0.934, 0.9632, 0.7366], ["O", 0.4029, 0.1371, 0.882], ["Ga", 0.4368, 0.4073, 0.6914], ["Ga", 0.3996, 0.8297, 0.6887], ["Ga", 0.9609, 0.5013, 0.853], ["Ga", 0.8026, 0.105, 0.8579], ["O", 0.4125, 0.3634, 0.4499], ["Ga", 0.9283, 0.8963, 0.634], ["O", 0.354, 0.887, 0.5605], ["O", 0.2221, 0.7413, 0.4821], ["O", 0.2098, 0.5209, 0.9523], ["O", 0.84, 0.4293, 0.8864], ["O", 0.8325, 0.647, 0.826], ["O", 0.5545, 0.3168, 0.8904], ["O", 0.0822, 0.5922, 0.8761], ["O", 0.3723, 0.8872, 0.9866], ["Ga", 0.5305, 0.8912, 0.8539], ["Ga", 0.1971, 0.4619, 0.8989], ["O", 0.3992, 0.8866, 0.4535], ["Ga", 0.6242, 0.1103, 0.4978], ["O", 0.2405, 0.8231, 0.6555], ["O", 0.1442, 0.1327, 0.7042], ["O", 0.6667, 0.741, 0.7482], ["O", 0.2782, 0.312, 0.9122], ["O", 0.0604, 0.3761, 0.7082], ["Ga", 0.5662, 0.0443, 0.654], ["Ga", 0.5799, 0.1574, 0.9103], ["O", 0.2275, 0.4547, 0.7758], ["Ga", 0.9311, 0.4969, 0.5285], ["O", 0.4607, 0.1145, 0.5075], ["O", 0.5347, 0.7466, 0.9502], ["O", 0.9426, 0.0411, 0.4898], ["O", 0.4477, 0.7444, 0.8559], ["Ga", 0.1865, 0.9866, 0.6763], ["Ga", 0.3277, 0.2067, 0.63], ["Ga", 0.2239, 0.8199, 0.5294], ["O", 0.9892, 0.816, 0.8474], ["O", 0.5605, 0.4977, 0.713], ["O", 0.0763, 0.2335, 0.7826], ["O", 0.5064, 0.3712, 0.5428], ["Ga", 0.6778, 0.4138, 0.8724], ["O", 0.4049, 0.7131, 0.7281], ["O", 0.2208, 0.0625, 0.6271], ["Ga", 0.8171, 0.7946, 0.8545], ["Ga", 0.5555, 0.3706, 0.5988], ["Ga", 0.3887, 0.2545, 0.5252], ["O", 0.9391, 0.1944, 0.8594], ["O", 0.7911, 0.3849, 0.6742], ["O", 0.9534, 0.447, 0.796]]}, "definitions": "The barrier for holes is the channel's valence edge less the insulator's, and that for electrons is the insulator's conduction edge less the channel's. By our own rule, the glass's valence edge passes over one filled level for every 20 anions, which in oxides usually puts it 0.2 to 0.7 eV under the highest, and with nitrogen can put it further. Its conduction edge passes over up to as many empty levels that are spread over fewer than ten atoms.", "run_times": ["r²SCAN and HSE06 on the channel's crystal in our DFT code (8 atoms): 227 s on 16 vCPUs (AMD EPYC).", "melt, quench and vibrations of the glass with PET-MAD, 6 runs (125 atoms): 2,142 to 2,286 s each on 4 vCPUs (AMD EPYC).", "r²SCAN relaxation of the glass in our DFT code, 6 runs (125 atoms): 135 to 645 s each on 16 vCPUs (AMD EPYC, Intel Xeon).", "levels of the glass in our DFT code, once with HSE06 and twice with dielectric-dependent PBE0, 6 runs (125 atoms): 434 to 827 s each on 16 vCPUs (AMD EPYC).", "melt and quench of the insulator on the channel with PET-MAD, 10 runs (249 atoms): 678 to 1,497 s each on 16 vCPUs (AMD EPYC, Intel Xeon).", "r²SCAN relaxation of the stack in our DFT code, 10 runs (249 atoms): 292 to 657 s each on 16 vCPUs (AMD EPYC, Intel Xeon)."]}